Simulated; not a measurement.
{"formula": "Ta2NbIr", "space_group": "Fm-3m", "property": "Bader charges", "method": {"name": "r²SCAN, with Bader's analysis of the density", "program": "our DFT code", "known_error": "In our tests on over 100 crystals, our DFT code's and VASP's mean charges of an element differed by 0.01 e in the median, and by about 0.3 e at most, in perchlorates, where our DFT code's match a calculation with all the electrons."}, "notes": ["A Bader charge is not an oxidation state: in a salt it's usually smaller, and in an alloy it also counts how the atoms share the space.", "Our own script averages the atoms' charges, and gives any maximum of the density on a bond between two like atoms of a non-metal or metalloid to those atoms.", "Electrons between the atoms, as in an electride, count as an atom's unless the density has a maximum there.", "The values leave out spin–orbit coupling."], "caution": "The crystal's structure or ground state is in some doubt; see the notes after the results.", "values": {"mean_charges_e": {"Ta": 0.96, "Nb": 0.14, "Ir": -2.05}, "mean_basin_volumes_Å3": {"Ta": 14.4, "Nb": 15.7, "Ir": 22.1}}, "structure": {"cell": {"a": 6.436}, "sites": [["Ta", "8c", 0.25, 0.25, 0.25], ["Nb", "4a", 0, 0, 0], ["Ir", "4b", 0.5, 0.5, 0.5]], "relaxed_in": "r²SCAN", "starting_structure": "a calculated one from the Materials Project"}, "ground_state": {"method": "r²SCAN", "program": "our DFT code", "energy_above_hull_meV_per_atom": 80, "magnetic_order": "none"}, "notes_on_the_results": {"notes": ["The remaining notes are on the crystal's structure and ground state.", "The crystal lies 80 meV per atom above another structure of this formula, one from OQMD in space group Ama2."]}, "run_times": {"this_property": ["Our DFT code, r²SCAN single point with Bader charges (4 atoms, 15×15×15 k-mesh): 23 s on 4 vCPUs (Intel Xeon)."]}}